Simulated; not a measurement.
{"film": "amorphous InGaZnO₄", "defect": "an oxygen vacancy", "series": "Oxygen vacancies in amorphous InGaZnO₄, from site to site", "method": "Plane-wave PAW DFT in our DFT code, at the one k-point (¼, ¼, ¼) and at the film's own fixed lattice. r²SCAN found the structures, with the middle of a smooth cutoff at 330 eV in the searches and then at 540 eV. HSE06, DD-PBE0 and HISS are single points at those structures, at 510 eV. DD-PBE0 has 1/ε∞ = 0.276 of exact exchange, by the film's calculated ε∞, and HISS is a double range-separated hybrid. An even number of electrons was relaxed without spin, and then tested for a lower magnetic state in r²SCAN, but in the hybrids only at saddles with a narrow gap. \"HSE06, relaxed\" is no single point, but has each structure converged again in HSE06. At each charge DFT relaxed starting structures about the site, and for a full shell that stayed there a learned potential proposed more. The lowest form at the site was taken, which needn't be the lowest in the cell. Where hops were searched, it then settled, step by step, into any lower minimum that it reaches with its electrons kept, either over less than 0.2 eV or, if that minimum is no hop away, by a way no higher than its lowest hop. Values are for the settled form unless they say otherwise. A vacancy lies at that O site of the perfect film which is left over when all O are matched to those by the least movement, so it can move while trapped electrons stay on some of the same metals. An ionised one often settles at another site, and its main level then includes that move. Annealing, which wasn't done, would let an ionised one find lower sites and the glass close up further about it, and so raise its levels. A formation energy has the Fermi level at the conduction edge, counts O from ½O₂ and H from ½H₂ at rest, and has Kumagai and Oba's correction for a charge's images. A level (q/q′) is the Fermi level at which those charges tie. Levels are counted from the same method's conduction edge in the perfect cell, with its atoms at rest, so a negative one is in the gap and a positive one in the band. That edge is at Γ, from a 2×2×2 mesh. Electrons that spread over more than a quarter of the atoms are the band's, and give no value. Atoms' shares and charges, lengths and harmonic wavenumbers are r²SCAN's. A free energy adds the ideal gas and three modes for each atom that comes or goes, and no other change in the film's vibrations or edges. To see whether the glass itself had relaxed, each full shell's form was undone, with any missing O put back in the best of up to 25 holes. A form one hop away wasn't, and may include such a gain. It's the end of one of the lowest few hops, and others may end lower. In, Ga and Zn count as bonded to O within 2.65, 2.35 and 2.5 Å, and to H within 2.45, 2.2 and 2.25. A bond to O is broken or made if it passes that by 0.15 Å on both sides. Coordinates are in Å from the O, the vacant site, the H or the middle of two H.", "film's_making": "The film is modelled by 8 cubic, periodic and stoichiometric cells of 168 atoms, with no surface and no hydrogen of their own. A learned potential cooled each from a melt, at 10 K/ps from 1,900 to 700 K, at no pressure. r²SCAN relaxed the cells to zero pressure, though a cube keeps a shear stress of about 1 GPa, and aged them: it put a vacancy (neutral, and +2) or a proton at each O, or a hydride beside each metal atom, relaxed, undid that and relaxed again, and kept any form that was over 0.04 eV lower with no O–O or metal–metal bond. A wider search can still find lower ones. A sputtered or ALD film isn't made so, and its structure may differ.", "known_errors": "At 34 sites r²SCAN's search was repeated with twice the effort and another seed. Of their 60 forms, 49 kept their energy within 0.05 eV. Seven came out lower, by up to 0.4 eV (about 30% of r²SCAN's gap), and four higher, by up to 0.75. Forms in five compositions were relaxed again in cells eight times as large, in r²SCAN at the lower cutoff and with no new search. Some bare vacancies then gave their electrons to the band, and fell by 0.4 to 1.5 eV (30% of r²SCAN's gap or more), so the small cell can hold forms that a film wouldn't. They were all three neutral ones whose filled level lay within 0.3 eV of the conduction edge, three of 13 from there to 0.7, and seven of nine at +1 within 0.6, but none of 13 deeper forms. With electrons kept at the defect, 39 levels moved by 0.05 eV (root mean square; 4% of that gap), and 81 formation energies by 0.06, but 20 others, in which more than five atoms move over 0.5 Å, by 0.18 (15%). At the same structures, 16 r²SCAN levels differed in VASP by 0.04 eV, and 40 formation energies by 0.07 (root mean squares; 3 and 5% of the gap). From each method's conduction edge, 29 levels lay on average 0.57 eV higher in r²SCAN than in the RPA with G₀W₀'s edge, and 0.40 higher in HSE06 (19 and 14% of G₀W₀'s gap). DD-PBE0's and HISS's differed from the RPA's by 2 and 5% of it (root mean squares), though their gaps are 17% wider. Where the ionised vacancy barely stays at its site, how far it settles depends on the search. ", "lab_check": "We found no measured thermodynamic level or formation energy of this defect in an amorphous film, so those and their trends with composition are unchecked. In crystalline ZnO, each method makes the vacancy deep, with no stable +1 charge, as is observed. Its filled level's depth there was 32% (1.0 eV) less than its absorption peak's energy in HSE06, which misses our bar of 0.8 eV, and 9 to 11% less in DD-PBE0 and HISS. With no bar set, 53 neutral vacancies' filled levels in amorphous InGaZnO₄ were compared with the mean optical depths of states in two sorts of transistor, which were put down to vacancies only by comparison with DFT. On average HSE06's were 17 and 31% too shallow, DD-PBE0's 36 and 13% too deep, and HISS's within 15%. HSE06's gap of amorphous InGaZnO₄ is 21% under measured ones, and DD-PBE0's and HISS's are 8 to 9% over.", "cell": {"atoms": "In24 Ga24 Zn24 O96", "side_Å": 12.92, "film's_density_g/cm³": 5.84}, "site": "cell 3, site 145 (Ga2Zn), an O that was chosen at random, apart from its cell's others", "that_O_in_the_perfect_film": {"its_metals_(and_how_many_O_each_has)": "Ga at 1.85 Å (5 O), Ga at 1.86 Å (4 O), Zn at 2.11 Å (5 O)", "Bader_charge_e": -1.3, "electron's_potential_energy_over_the_mean_at_O_eV": 0.3, "atoms_within_3.5_Å_xyz": "O 0.00 0.00 0.00; Ga -0.89 -1.54 0.51; Ga 1.25 0.63 1.21; Zn -0.90 1.91 -0.11; O 0.93 2.44 0.87; O -1.68 1.67 1.68; O 0.70 -2.52 1.33; O 0.51 0.31 2.91; O -2.83 -1.20 -0.26; O -1.82 -1.34 2.17; O -0.90 -3.04 -0.66; O -2.12 1.88 -1.67; O 3.08 0.59 1.01; O 2.69 0.32 -1.93; Zn 0.25 -2.43 -2.29; Ga -1.40 0.27 3.05; O -1.62 -1.32 -2.67; O 2.00 -2.43 -1.31"}, "cell's_gap_eV": {"r²SCAN": 1.26, "HSE06": 2.38, "DD-PBE0": 3.33, "HISS": 3.27, "HSE06, relaxed": 2.4}, "calculated_static_permittivity_in_the_correction": 13.1, "charges": [{"charge": "+2", "starting_structures": "26, of which 5 went to another place or bonding", "film's_change": {"furthest_move": "Ga by 1.19 Å", "move_over_0.5_Å": "1 Ga, 5 O, 2 In and 2 Zn", "bonds_broken": "3 In–O, 1 Ga–O and 1 Zn–O", "bonds_made": "2 In–O, 2 Ga–O and 1 Zn–O"}, "atoms_within_3.5_Å_xyz": "Ga -1.05 -1.94 0.75; Zn -1.02 2.36 0.20; O -1.80 1.25 1.52; O -2.63 -1.25 -0.11; O 0.67 -2.51 1.38; O 0.48 0.02 2.91; Ga 1.76 1.11 2.18; O 0.96 2.56 1.35; O -1.38 -1.32 -2.55; O -2.02 1.96 -1.56; Ga -1.43 0.15 3.06; Zn 0.36 -2.39 -2.37; O -0.85 -3.23 -0.58; O 3.16 0.73 1.03; O 2.80 0.13 -1.93; O -1.88 -1.57 2.37; O 2.02 -2.43 -1.34", "formation_energy_eV": {"r²SCAN": 3.31, "HSE06": 3.54, "DD-PBE0": 4.37, "HISS": 4.5, "HSE06, relaxed": 3.66}, "of_which_the_images'_correction_in_r²SCAN_eV": 0.31, "a_lower_form_one_hop_away": {"hop": "the vacancy moves", "barrier_in_r²SCAN_eV": 0.49, "formation_energy_eV": {"r²SCAN": 2.79, "HSE06": 3.01, "DD-PBE0": 3.86, "HISS": 4.07}}}, {"charge": "+1", "starting_structures": "5, of which 2 gave electrons to the conduction band", "trapped_electrons": {"of_the_highest_filled_level": "Ga with 3 O has 22% (and gains 0.46 e), Zn with 3 O has 18% (and gains 0.27 e)", "closest_of_those_metals": "Ga–Zn at 2.87 Å, against 3.02 in the perfect film"}, "film's_change": {"furthest_move": "O by 2.18 Å", "move_over_0.5_Å": "8 O, 2 Ga, 2 In and 4 Zn", "bonds_broken": "2 In–O, 2 Ga–O and 3 Zn–O", "bonds_made": "1 In–O, 2 Ga–O and 4 Zn–O"}, "trapped_electrons'_Kohn–Sham_level_eV": {"r²SCAN": -1.25, "HSE06": -1.98, "DD-PBE0": -2.88, "HISS": -2.7, "HSE06, relaxed": -1.88}, "formation_energy_eV": {"r²SCAN": 4.17, "HSE06": 4.32, "DD-PBE0": 4.77, "HISS": 5.03, "HSE06, relaxed": 4.38}, "of_which_the_images'_correction_in_r²SCAN_eV": 0.13}, {"charge": "0", "starting_structures": "28, of which 4 gave electrons to the conduction band", "trapped_electrons": {"of_the_highest_filled_level": "Ga with 3 O has 21% (and gains 0.69 e), Zn with 3 O has 20% (and gains 0.47 e)", "closest_of_those_metals": "Ga–Zn at 2.49 Å, against 3.02 in the perfect film"}, "film's_change": {"furthest_move": "O by 2.26 Å", "move_over_0.5_Å": "8 O, 2 Ga, 2 In and 3 Zn", "bonds_broken": "2 In–O, 2 Ga–O and 2 Zn–O", "bonds_made": "1 In–O, 2 Ga–O and 3 Zn–O"}, "atoms_within_3.5_Å_xyz": "Ga -1.06 -1.95 0.61; O -1.68 1.35 1.48; Zn -0.67 2.55 0.39; O 0.58 0.01 2.82; O 0.66 -2.54 1.28; O -2.71 -1.30 -0.25; Ga 1.84 1.19 2.26; Ga -1.33 0.16 2.95; O -2.19 1.87 -1.52; O -1.86 -1.51 2.21; O 1.94 -2.29 -1.35; O 2.58 0.47 -2.02; O 1.05 2.73 1.64; O 3.17 0.79 1.02; O -0.89 -3.23 -0.72; O -1.56 -1.40 -2.73; Zn 0.26 -2.47 -2.44", "trapped_electrons'_Kohn–Sham_level_eV": {"r²SCAN": -0.89, "HSE06": -1.56, "DD-PBE0": -2.42, "HISS": -2.13, "HSE06, relaxed": -1.58}, "formation_energy_eV": {"r²SCAN": 3.51, "HSE06": 3.39, "DD-PBE0": 3.44, "HISS": 3.73, "HSE06, relaxed": 3.4}}], "level_(+2/0)_from_the_conduction_edge_eV": {"r²SCAN": 0.1, "HSE06": -0.08, "DD-PBE0": -0.47, "HISS": -0.39, "HSE06, relaxed": -0.13}, "that_level_with_the_lower_forms_one_hop_away_eV": {"r²SCAN": 0.36, "HSE06": 0.19, "DD-PBE0": -0.21, "HISS": -0.17}, "stable_charge_at_the_conduction_edge,_before_any_hop": {"r²SCAN": "+2", "HSE06": "0", "DD-PBE0": "0", "HISS": "0", "HSE06, relaxed": "0"}, "those_methods_agree_on_it": false, "levels_with_every_charge_at_the_chosen_site_eV": {"(+2/+1)": {"r²SCAN": 0.86, "HSE06": 0.78, "DD-PBE0": 0.4, "HISS": 0.53, "HSE06, relaxed": 0.72}, "(+1/0)": {"r²SCAN": -0.66, "HSE06": -0.93, "DD-PBE0": -1.33, "HISS": -1.3, "HSE06, relaxed": -0.98}}, "correlation_energy_U_there,_the_second_electron's_level_less_the_first's_eV": {"r²SCAN": -1.53, "HSE06": -1.71, "DD-PBE0": -1.73, "HISS": -1.83, "HSE06, relaxed": -1.7}, "notes": ["At charge +1, the program warns of unconfirmed_state in HSE06.", "At charge 0, the film doesn't go back once the defect is undone, but in r²SCAN stays 0.34 eV over where it began.", "In HSE06, the other charge is the stable one after that hop."], "note_on_the_runs": "A run of rough relaxations has up to four, with the time of all and the steps of the longest.", "run_times": ["rough r²SCAN relaxations of a search, in our DFT code, 19 runs (167 to 168 atoms): 64 to 713 s each on 4 vCPUs (AMD EPYC, Intel Xeon).", "relaxations with a learned potential, and not DFT, 2 runs (167 atoms): 7 to 8 s each on one shared H100.", "rough r²SCAN relaxations of a search, in our DFT code, 24 runs (167 to 168 atoms): 39 to 711 s each on 8 vCPUs (AMD EPYC).", "r²SCAN relaxation and single point, in our DFT code, 6 runs (167 to 168 atoms): 179 to 697 s each on 8 vCPUs (AMD EPYC).", "single points in HSE06, DD-PBE0, HISS, with the search for lower states, in our DFT code, 4 runs (167 to 168 atoms): 38 to 174 s each on one H200.", "HSE06 relaxation and single point, in our DFT code, 4 runs (167 to 168 atoms): 25 to 72 s each on one H200.", "the molecule O₂ in each method, in our DFT code (2 atoms): 231 s on 8 vCPUs (AMD EPYC).", "r²SCAN force constants by finite differences, in our DFT code (168 atoms): 295 s on 8 vCPUs (AMD EPYC).", "single points in r²SCAN, HSE06, DD-PBE0, HISS, with the search for lower states, in our DFT code (168 atoms): 125 s on one H200.", "single points in HSE06, with the search for lower states, in our DFT code (168 atoms): 37 s on one H200."]}